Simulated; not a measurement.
{"formula": "Y8AsP4S3", "space_group": "R-3m", "property": "Bader charges", "method": {"name": "r²SCAN, with Bader's analysis of the density", "program": "our DFT code", "known_error": "In our tests on over 100 crystals, our DFT code's and VASP's mean charges of an element differed by 0.01 e in the median, and by about 0.3 e at most, in perchlorates, where our DFT code's match a calculation with all the electrons."}, "notes": ["A Bader charge is not an oxidation state: in a salt it's usually smaller, and in an alloy it also counts how the atoms share the space.", "Our own script averages the atoms' charges, and gives any maximum of the density on a bond between two like atoms of a non-metal or metalloid to those atoms.", "Electrons between the atoms, as in an electride, count as an atom's unless the density has a maximum there."], "structure": {"cell": {"a": 7.98, "c": 19.579}, "sites": [["Y", "6c", 0, 0, 0.2469], ["Y", "18h", 0.1668, 0.8332, 0.5807], ["As", "3a", 0, 0, 0], ["P", "3b", 0, 0, 0.5], ["P", "9d", 0.5, 0, 0.5], ["S", "9e", 0.5, 0, 0]], "relaxed_in": "r²SCAN", "starting_structure": "a calculated one from the Alexandria database"}, "values": {"mean_charges_e": {"Y": 1.82, "As": -1.89, "P": -1.99, "S": -1.57}, "mean_basin_volumes_Å3": {"Y": 15.2, "As": 32.2, "P": 30.2, "S": 28.5}}, "ground_state": {"method": "r²SCAN", "program": "our DFT code", "energy_above_hull_meV_per_atom": 2, "magnetic_order": "none"}, "run_times": {"this_property": ["Our DFT code, r²SCAN single point with Bader charges (16 atoms, 700 k-points): 19 s on 16 vCPUs (AMD EPYC)."]}}